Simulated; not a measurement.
{"formula": "FeRh15Ir4", "space_group": "P4/mmm", "property": "relaxed structure and formation energy", "method": {"name": "r²SCAN", "program": "dft", "known_error": "On magnetic metals in our tests, it missed measured formation enthalpies by 0.08 eV per atom and volumes by 2% on average. Its competing phases and elements may have used any of our builds. Put on one zero, their energies agreed within 0.13 meV per atom in nine of ten, but about one magnetic run in fifty ended in another state."}, "notes": ["A learned potential took the relaxation's first steps, and DFT finished it. No distortion of lower symmetry was looked for, except any that an order of spins or orbitals brings, so the crystal may be unstable against one.", "The values with spin–orbit coupling rest on a further run, with no atom moved and the spins started along c. All the others leave it out.", "The hull is built from a list of measured and predicted phases of these elements, in the same method. Most of those were relaxed by a learned potential and then loosely by DFT, which in a few left the potential's cell as it was.", "In our tests the cohesive energies of 22 transition metals missed by 0.4 eV per atom on average, and a compound carries its elements' errors in proportion.", "The states at the Fermi level are averaged over about 0.1 eV.", "A label such as Rh1 counts that element's sites, in the structure's order.", "The formation energy is relative to ferromagnetic bcc Fe, fcc Rh and fcc Ir.", "Our list of phases has no other structure of this formula, so none was compared.", "r²SCAN puts the magnetic metals Cr, Fe and Co too low in energy beside many of their compounds, so one that has been made can seem unstable, most of all where that element is among its competing phases. In our tests, the formation energies of CoSb, Co₂P, Zr₂Co, HfCo₂, FeGe, FeSi and Cr₃Si lay about 0.1 to 0.2 eV per atom above measured ones, but those of Pt's alloys with Cr or Fe (CrPt₃, FePt, FePt₃ and Fe₃Pt) lay about as far below.", "r²SCAN can give a metal moments that are too large, or that the real one lacks, and can choose the wrong order."], "structure": {"cell": {"a": 3.803, "c": 19.024}, "sites": [["Fe", "1a", 0, 0, 0], ["Rh", "1c", 0.5, 0.5, 0], ["Rh", "2e", 0, 0.5, 0.5], ["Rh", "2h", 0.5, 0.5, 0.1995], ["Rh", "2h", 0.5, 0.5, 0.3994], ["Rh", "4i", 0, 0.5, 0.0992], ["Rh", "4i", 0, 0.5, 0.2992], ["Ir", "2g", 0, 0, 0.1989], ["Ir", "2g", 0, 0, 0.4001]], "relaxed_in": "r²SCAN", "before_relaxation": {"source": "a calculated one from the Alexandria database", "space_group": "P4/mmm", "cell": {"a": 3.845, "c": 19.139}, "sites": [["Fe", "1a", 0, 0, 0], ["Rh", "1c", 0.5, 0.5, 0], ["Rh", "2e", 0, 0.5, 0.5], ["Rh", "2h", 0.5, 0.5, 0.1991], ["Rh", "2h", 0.5, 0.5, 0.3994], ["Rh", "4i", 0, 0.5, 0.0985], ["Rh", "4i", 0, 0.5, 0.2989], ["Ir", "2g", 0, 0, 0.1985], ["Ir", "2g", 0, 0, 0.3998]]}}, "values": {"formation_energy_eV_per_atom": -0.027, "energy_above_hull_meV_per_atom": 18, "cohesive_energy_eV_per_atom": 5.77, "band_gap_eV": 0.0, "states_at_fermi_level_per_eV_per_atom": 1.05, "unenhanced_sommerfeld_coefficient_mJ_per_K2_per_mol_of_atoms": 2.47, "density_g_per_cm3": 14.29, "volume_Å3_per_atom": 13.76, "magnetic_order": "antiferromagnetic", "kind_of_order_is_decided_in_this_method": true, "net_moment_μB_per_formula_unit": 0.0, "formation_energy_with_spin_orbit_eV_per_atom": -0.035, "band_gap_with_spin_orbit_eV": 0.0, "states_at_fermi_level_with_spin_orbit_per_eV_per_atom": 1.04, "dimensions_of_bonding": 3, "is_polar": false, "nearest_neighbours_Å": {"Fe–Rh": 2.68, "Rh–Rh": 2.68, "Rh–Ir": 2.69}, "neighbours": {"Fe": "12 Rh (8 at 2.68 and 4 at 2.69 Å) [cuboctahedron]", "Rh1": "8 Rh at 2.68 Å and 4 Fe at 2.69 Å [cuboctahedron]", "Rh2, Rh3, Rh4 and Rh6": "4 Ir at 2.69 to 2.70 Å and 8 Rh at 2.69 to 2.70 Å [cuboctahedron]", "Rh5": "2 Fe at 2.68 Å, 8 Rh (2 at 2.68 and 6 at 2.69 Å) and 2 Ir at 2.69 Å [cuboctahedron]", "Ir1 and Ir2": "12 Rh at 2.69 to 2.70 Å [cuboctahedron]"}, "shortest_distances_of_other_pairs_Å": {"Fe–Ir": 3.78, "Ir–Ir": 3.8, "Fe–Fe": 3.8}, "lowest_mixture_of_other_formulas": [{"formula": "FeRh6Ir", "space_group": "Fm-3m", "share_of_atoms": 0.4, "formation_energy_eV_per_atom": -0.083, "structure_is_by_analogy": true}, {"formula": "Rh4Ir", "space_group": "I4/m", "share_of_atoms": 0.375, "formation_energy_eV_per_atom": -0.018, "structure_is_from": "Alexandria"}, {"formula": "Rh2Ir", "space_group": "Immm", "share_of_atoms": 0.225, "formation_energy_eV_per_atom": -0.025, "structure_is_from": "Alexandria"}], "energy_above_that_mixture_meV_per_atom": 18}, "run_times": {"relaxation_and_ground_state": ["The learned potential PET-OMat, first guess at the structure, which DFT may not use (20 atoms): 6 s on 4 vCPUs (AMD EPYC).", "r²SCAN single point, 4 runs (20 atoms): from 18 s (36 k-points, spin-polarised) to 46 s (128 k-points, spin-polarised, light settings) on 4 vCPUs (Intel Xeon), summing to 2.2 min.", "r²SCAN single point, 11 runs (spin-polarised): from 14 s (20 atoms, 162 k-points, light settings) to 2.6 min (40 atoms, 392 k-points) on 16 vCPUs, summing to 7.1 min.", "r²SCAN relaxation, 2 runs (spin-polarised): 31 s (20 atoms, 144 k-points, 5 steps) and 51 s (40 atoms, 100 k-points, 4 steps) on 16 vCPUs.", "r²SCAN single point with band energies (40 atoms, 392 k-points, bands at 118 k-points, spin-polarised): 5.0 min on 16 vCPUs (Intel Xeon).", "r²SCAN single point with density of states (40 atoms, 32 k-points, 256-point k-mesh for the density of states, spin-polarised): 53 s on 16 vCPUs (AMD EPYC).", "r²SCAN+SOC single point with density of states (40 atoms, 32 k-points, 256-point k-mesh for the density of states): 9.8 min on 16 vCPUs (Intel Xeon).", "Together these used 6.6 vCPU-hours."]}}